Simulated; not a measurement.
{"material": "amorphous Zr₀.₈Mg₀.₂O₁.₈ on GaN", "family": "amorphous insulators on GaN and silicon carbide", "design": {"channel": "GaN", "host": "Zr", "guest": "Mg", "share": 0.2, "nitrogen": 0}, "what": "one periodic stack of amorphous Zr₀.₈Mg₀.₂O₁.₈ and GaN(0001), with two interfaces", "formula": "Ga120Mg8Zr32H18N120O81", "method": "Quenched from the melt with the learned potential PET-MAD, and partly relaxed in r²SCAN with the channel's inner planes held. The barriers use this stack's line-up, HSE06 edges for the channel, and dielectric-dependent PBE0 edges for the vibrating glass. The channel is two mirrored halves, whose backs are capped with hydrogen and face each other across a gap.", "check_against_measurements": {"summary": "Barriers for holes were compared with 18 photoemission values from three groups, mostly of simple oxides on GaN. A change of insulator within one group's values was 0.63 eV off, against 1.03 eV for predicting no change, but among the metal oxides alone it was hardly better than predicting no change. Barriers for electrons failed the same check (1.6 eV off, no better than no change), and oxynitrides, the interface's own dipole and the other properties are unchecked.", "properties": {"barrier for holes": {"bar": "missed, with an error in a change of 0.63 eV, where 0.5 was allowed and predicting no change gives 1.03", "least_change_taken_as_resolved": "0.65 eV"}}, "failed": {"barrier for electrons": "an error in a change of 1.63 eV, against a bar of 0.50 and 1.60 for predicting no change"}}, "known_limit": "Against 12 measured cases on GaN and SiC, ten of this method's conduction edges were within about 0.8 eV, as often high as low. MgO's was about 3 eV too low, and that of an oxide of Al and Ti 1.5 eV too high. So a change in the barrier for electrons between insulators was no better than predicting none.", "caveats": ["By our own rule, a cell is partly crystallised if its cations' strongest Bragg peak is over half a perfect crystal's. Glassy ones have 0.15 to 0.4 of it, and some lie between.", "The hybrid's gaps of these glasses can miss those of real films by about 2 eV either way. Silica's is 9.9 eV against a measured 8.9 (Afanas'ev and Stesmans, 2000), and MgO's barriers on GaN are 2.3 eV for holes and 0.1 for electrons, against a measured 1.2 and 2.8 (Supardan and colleagues, 2019)."], "against_photoemission": "This very pair wasn't compared. In the check's ZrO₂ on GaN, the insulator's conduction edge over the channel's valence edge is 0.32 eV below one group's measured value, and the barrier for holes is 0.75 eV above one group's measured value. This design may miss by another amount.", "quench_ps": 13.8, "partly_crystallised": false, "strongest_bragg_peak_of_the_cations": 0.308, "barriers_ev": {"electrons": 1.183, "holes": 1.539}, "r2scan_gap_at_one_k_point_ev": 2.335, "largest_force_left_ev_angstrom": 0.059, "structure_from_learned_potential": {"lattice_angstrom": [[9.567, 5.524, 0.0], [-9.567, 5.524, 0.0], [0.0, 0.0, 46.661]], "sites_fractional": [["Ga", 0.9962, 0.5011, 0.6018], ["Ga", 0.1617, 0.8331, 0.5986], ["Ga", 0.9967, 0.0008, 0.6021], ["Ga", 0.1632, 0.3329, 0.6019], ["Ga", 0.3325, 0.6663, 0.6007], ["Ga", 0.3306, 0.1625, 0.6007], ["Ga", 0.4965, 0.5002, 0.5978], ["Ga", 0.6607, 0.8296, 0.6031], ["Ga", 0.499, 0.9994, 0.5996], ["Ga", 0.6668, 0.3359, 0.6007], ["Ga", 0.831, 0.6687, 0.6012], ["Ga", 0.8325, 0.1704, 0.6029], ["N", 0.1643, 0.665, 0.5877], ["N", 0.333, 0.9993, 0.586], ["N", 0.1643, 0.1663, 0.5884], ["N", 0.3274, 0.4971, 0.5867], ["N", 0.4987, 0.8318, 0.5873], ["N", 0.498, 0.3318, 0.5873], ["N", 0.6642, 0.6682, 0.5871], ["N", 0.8273, 0.9997, 0.5892], ["N", 0.667, 0.1686, 0.5879], ["N", 0.8323, 0.5031, 0.5875], ["N", 0.9953, 0.8359, 0.5868], ["N", 0.997, 0.3338, 0.5879], ["Ga", 0.1662, 0.6659, 0.5457], ["Ga", 0.3337, 0.0002, 0.545], ["Ga", 0.1662, 0.1665, 0.5461], ["Ga", 0.3317, 0.4994, 0.5452], ["Ga", 0.5003, 0.8327, 0.5456], ["Ga", 0.4998, 0.3325, 0.5455], ["Ga", 0.6672, 0.6679, 0.5455], ["Ga", 0.8321, 0.9998, 0.5466], ["Ga", 0.6675, 0.1671, 0.5458], ["Ga", 0.8336, 0.5007, 0.5457], ["Ga", 0.999, 0.834, 0.5454], ["Ga", 0.9994, 0.3333, 0.5461], ["N", 0.0, 0.5, 0.5319], ["N", 0.1667, 0.8333, 0.5319], ["N", 0.0, 0.0, 0.5319], ["N", 0.1667, 0.3333, 0.5319], ["N", 0.3333, 0.6667, 0.5319], ["N", 0.3333, 0.1667, 0.5319], ["N", 0.5, 0.5, 0.5319], ["N", 0.6667, 0.8333, 0.5319], ["N", 0.5, 0.0, 0.5319], ["N", 0.6667, 0.3333, 0.5319], ["N", 0.8333, 0.6667, 0.5319], ["N", 0.8333, 0.1667, 0.5319], ["Ga", 0.0, 0.5, 0.49], ["Ga", 0.1667, 0.8333, 0.49], ["Ga", 0.0, 0.0, 0.49], ["Ga", 0.1667, 0.3333, 0.49], ["Ga", 0.3333, 0.6667, 0.49], ["Ga", 0.3333, 0.1667, 0.49], ["Ga", 0.5, 0.5, 0.49], ["Ga", 0.6667, 0.8333, 0.49], ["Ga", 0.5, 0.0, 0.49], ["Ga", 0.6667, 0.3333, 0.49], ["Ga", 0.8333, 0.6667, 0.49], ["Ga", 0.8333, 0.1667, 0.49], ["N", 0.1667, 0.6667, 0.4763], ["N", 0.3333, 1.0, 0.4763], ["N", 0.1667, 0.1667, 0.4763], ["N", 0.3333, 0.5, 0.4763], ["N", 0.5, 0.8333, 0.4763], ["N", 0.5, 0.3333, 0.4763], ["N", 0.6667, 0.6667, 0.4763], ["N", 0.8333, 1.0, 0.4763], ["N", 0.6667, 0.1667, 0.4763], ["N", 0.8333, 0.5, 0.4763], ["N", 0.0, 0.8333, 0.4763], ["N", 1.0, 0.3333, 0.4763], ["Ga", 0.1667, 0.6667, 0.4343], ["Ga", 0.3333, 1.0, 0.4343], ["Ga", 0.1667, 0.1667, 0.4343], ["Ga", 0.3333, 0.5, 0.4343], ["Ga", 0.5, 0.8333, 0.4343], ["Ga", 0.5, 0.3333, 0.4343], ["Ga", 0.6667, 0.6667, 0.4343], ["Ga", 0.8333, 1.0, 0.4343], ["Ga", 0.6667, 0.1667, 0.4343], ["Ga", 0.8333, 0.5, 0.4343], ["Ga", 0.0, 0.8333, 0.4343], ["Ga", 1.0, 0.3333, 0.4343], ["N", 0.0, 0.5, 0.4206], ["N", 0.1667, 0.8333, 0.4206], ["N", 0.0, 0.0, 0.4206], ["N", 0.1667, 0.3333, 0.4206], ["N", 0.3333, 0.6667, 0.4206], ["N", 0.3333, 0.1667, 0.4206], ["N", 0.5, 0.5, 0.4206], ["N", 0.6667, 0.8333, 0.4206], ["N", 0.5, 0.0, 0.4206], ["N", 0.6667, 0.3333, 0.4206], ["N", 0.8333, 0.6667, 0.4206], ["N", 0.8333, 0.1667, 0.4206], ["Ga", 0.0, 0.5, 0.3787], ["Ga", 0.1667, 0.8333, 0.3787], ["Ga", 0.0, 0.0, 0.3787], ["Ga", 0.1667, 0.3333, 0.3787], ["Ga", 0.3333, 0.6667, 0.3787], ["Ga", 0.3333, 0.1667, 0.3787], ["Ga", 0.5, 0.5, 0.3787], ["Ga", 0.6667, 0.8333, 0.3787], ["Ga", 0.5, 0.0, 0.3787], ["Ga", 0.6667, 0.3333, 0.3787], ["Ga", 0.8333, 0.6667, 0.3787], ["Ga", 0.8333, 0.1667, 0.3787], ["N", 0.1667, 0.6667, 0.3649], ["N", 0.3333, 1.0, 0.3649], ["N", 0.1667, 0.1667, 0.3649], ["N", 0.3333, 0.5, 0.3649], ["N", 0.5, 0.8333, 0.3649], ["N", 0.5, 0.3333, 0.3649], ["N", 0.6667, 0.6667, 0.3649], ["N", 0.8333, 1.0, 0.3649], ["N", 0.6667, 0.1667, 0.3649], ["N", 0.8333, 0.5, 0.3649], ["N", 0.0, 0.8333, 0.3649], ["N", 1.0, 0.3333, 0.3649], ["H", 0.3333, 1.0, 0.3431], ["H", 0.1667, 0.1667, 0.3431], ["H", 0.3333, 0.5, 0.3431], ["H", 0.5, 0.8333, 0.3431], ["H", 0.6667, 0.6667, 0.3431], ["H", 0.6667, 0.1667, 0.3431], ["H", 0.8333, 0.5, 0.3431], ["H", 0.0, 0.8333, 0.3431], ["H", 1.0, 0.3333, 0.3431], ["Ga", 0.0092, 0.5033, 0.0001], ["Ga", 0.1676, 0.8318, 0.0014], ["Ga", 0.0054, 0.9974, 1.0], ["Ga", 0.1717, 0.3277, 0.9985], ["Ga", 0.3408, 0.6649, 0.9996], ["Ga", 0.3352, 0.1593, 0.0027], ["Ga", 0.5016, 0.4957, 0.9988], ["Ga", 0.6734, 0.8382, 0.9992], ["Ga", 0.5009, 0.9956, 0.9989], ["Ga", 0.6726, 0.3343, 0.999], ["Ga", 0.833, 0.6656, 0.0017], ["Ga", 0.8387, 0.1695, 0.9998], ["N", 0.1748, 0.6679, 0.0135], ["N", 0.3369, 0.9939, 0.015], ["N", 0.1684, 0.1618, 0.0146], ["N", 0.3357, 0.4955, 0.0131], ["N", 0.506, 0.8341, 0.0138], ["N", 0.5051, 0.331, 0.0137], ["N", 0.6642, 0.6665, 0.0131], ["N", 0.84, 0.0032, 0.0133], ["N", 0.6686, 0.1651, 0.0122], ["N", 0.8384, 0.4998, 0.0138], ["N", 0.0005, 0.831, 0.0148], ["N", 0.0069, 0.3336, 0.0131], ["Ga", 0.1681, 0.6669, 0.0555], ["Ga", 0.3342, 0.999, 0.0562], ["Ga", 0.1663, 0.1661, 0.0558], ["Ga", 0.3336, 0.4991, 0.055], ["Ga", 0.5009, 0.8337, 0.0553], ["Ga", 0.5013, 0.3337, 0.0555], ["Ga", 0.6655, 0.6667, 0.0553], ["Ga", 0.8342, 0.0004, 0.0553], ["Ga", 0.6665, 0.1662, 0.0549], ["Ga", 0.834, 0.4997, 0.0556], ["Ga", 0.0003, 0.8336, 0.0561], ["Ga", 0.0013, 0.3333, 0.0552], ["N", 0.0, 0.5, 0.0694], ["N", 0.1667, 0.8333, 0.0694], ["N", 0.0, 0.0, 0.0694], ["N", 0.1667, 0.3333, 0.0694], ["N", 0.3333, 0.6667, 0.0694], ["N", 0.3333, 0.1667, 0.0694], ["N", 0.5, 0.5, 0.0694], ["N", 0.6667, 0.8333, 0.0694], ["N", 0.5, 0.0, 0.0694], ["N", 0.6667, 0.3333, 0.0694], ["N", 0.8333, 0.6667, 0.0694], ["N", 0.8333, 0.1667, 0.0694], ["Ga", 0.0, 0.5, 0.1113], ["Ga", 0.1667, 0.8333, 0.1113], ["Ga", 0.0, 0.0, 0.1113], ["Ga", 0.1667, 0.3333, 0.1113], ["Ga", 0.3333, 0.6667, 0.1113], ["Ga", 0.3333, 0.1667, 0.1113], ["Ga", 0.5, 0.5, 0.1113], ["Ga", 0.6667, 0.8333, 0.1113], ["Ga", 0.5, 0.0, 0.1113], ["Ga", 0.6667, 0.3333, 0.1113], ["Ga", 0.8333, 0.6667, 0.1113], ["Ga", 0.8333, 0.1667, 0.1113], ["N", 0.1667, 0.6667, 0.125], ["N", 0.3333, 1.0, 0.125], ["N", 0.1667, 0.1667, 0.125], ["N", 0.3333, 0.5, 0.125], ["N", 0.5, 0.8333, 0.125], ["N", 0.5, 0.3333, 0.125], ["N", 0.6667, 0.6667, 0.125], ["N", 0.8333, 1.0, 0.125], ["N", 0.6667, 0.1667, 0.125], ["N", 0.8333, 0.5, 0.125], ["N", 0.0, 0.8333, 0.125], ["N", 1.0, 0.3333, 0.125], ["Ga", 0.1667, 0.6667, 0.167], ["Ga", 0.3333, 1.0, 0.167], ["Ga", 0.1667, 0.1667, 0.167], ["Ga", 0.3333, 0.5, 0.167], ["Ga", 0.5, 0.8333, 0.167], ["Ga", 0.5, 0.3333, 0.167], ["Ga", 0.6667, 0.6667, 0.167], ["Ga", 0.8333, 1.0, 0.167], ["Ga", 0.6667, 0.1667, 0.167], ["Ga", 0.8333, 0.5, 0.167], ["Ga", 0.0, 0.8333, 0.167], ["Ga", 1.0, 0.3333, 0.167], ["N", 0.0, 0.5, 0.1807], ["N", 0.1667, 0.8333, 0.1807], ["N", 0.0, 0.0, 0.1807], ["N", 0.1667, 0.3333, 0.1807], ["N", 0.3333, 0.6667, 0.1807], ["N", 0.3333, 0.1667, 0.1807], ["N", 0.5, 0.5, 0.1807], ["N", 0.6667, 0.8333, 0.1807], ["N", 0.5, 0.0, 0.1807], ["N", 0.6667, 0.3333, 0.1807], ["N", 0.8333, 0.6667, 0.1807], ["N", 0.8333, 0.1667, 0.1807], ["Ga", 0.0, 0.5, 0.2226], ["Ga", 0.1667, 0.8333, 0.2226], ["Ga", 0.0, 0.0, 0.2226], ["Ga", 0.1667, 0.3333, 0.2226], ["Ga", 0.3333, 0.6667, 0.2226], ["Ga", 0.3333, 0.1667, 0.2226], ["Ga", 0.5, 0.5, 0.2226], ["Ga", 0.6667, 0.8333, 0.2226], ["Ga", 0.5, 0.0, 0.2226], ["Ga", 0.6667, 0.3333, 0.2226], ["Ga", 0.8333, 0.6667, 0.2226], ["Ga", 0.8333, 0.1667, 0.2226], ["N", 0.1667, 0.6667, 0.2364], ["N", 0.3333, 1.0, 0.2364], ["N", 0.1667, 0.1667, 0.2364], ["N", 0.3333, 0.5, 0.2364], ["N", 0.5, 0.8333, 0.2364], ["N", 0.5, 0.3333, 0.2364], ["N", 0.6667, 0.6667, 0.2364], ["N", 0.8333, 1.0, 0.2364], ["N", 0.6667, 0.1667, 0.2364], ["N", 0.8333, 0.5, 0.2364], ["N", 0.0, 0.8333, 0.2364], ["N", 1.0, 0.3333, 0.2364], ["H", 0.3333, 1.0, 0.2582], ["H", 0.1667, 0.1667, 0.2582], ["H", 0.3333, 0.5, 0.2582], ["H", 0.5, 0.8333, 0.2582], ["H", 0.6667, 0.6667, 0.2582], ["H", 0.6667, 0.1667, 0.2582], ["H", 0.8333, 0.5, 0.2582], ["H", 0.0, 0.8333, 0.2582], ["H", 1.0, 0.3333, 0.2582], ["O", 0.2308, 0.816, 0.6908], ["O", 0.3031, 0.7745, 0.8483], ["O", 0.7242, 0.6438, 0.8682], ["O", 0.3477, 0.0921, 0.697], ["O", 0.696, 0.8898, 0.9597], ["O", 0.3488, 0.9395, 0.7433], ["Mg", 0.6554, 0.0206, 0.6638], ["O", 0.9913, 0.9788, 0.9597], ["O", 0.5947, 0.424, 0.8996], ["O", 0.1964, 0.2973, 0.9607], ["Mg", 0.0234, 0.717, 0.8217], ["O", 0.3763, 0.1435, 0.9121], ["Zr", 0.8104, 0.5167, 0.8751], ["O", 0.2112, 0.0794, 0.7445], ["O", 0.8883, 0.8803, 0.91], ["Zr", 0.7189, 0.0087, 0.7849], ["Zr", 0.4785, 0.6221, 0.6652], ["O", 0.8301, 0.1837, 0.6441], ["Mg", 0.6871, 0.508, 0.9395], ["Zr", 0.3228, 0.2762, 0.8253], ["Zr", 0.9766, 0.7901, 0.9356], ["O", 0.0032, 0.8895, 0.6938], ["O", 0.5637, 0.6894, 0.9089], ["O", 0.7931, 0.4941, 0.6965], ["O", 0.6189, 0.7826, 0.7934], ["O", 0.9862, 0.4915, 0.6416], ["O", 0.1381, 0.3287, 0.6416], ["O", 0.4736, 0.4188, 0.6901], ["O", 0.9257, 0.8228, 0.8095], ["Zr", 0.1641, 0.6319, 0.7768], ["O", 0.3182, 0.3832, 0.9035], ["O", 0.1531, 0.5237, 0.8887], ["O", 0.4892, 0.4953, 0.6374], ["O", 0.5637, 0.9805, 0.8132], ["O", 0.3371, 0.6401, 0.7933], ["O", 0.7501, 0.2242, 0.7941], ["Zr", 0.8748, 0.0376, 0.9362], ["Zr", 0.8061, 0.158, 0.8751], ["Zr", 0.501, 0.5295, 0.8806], ["O", 0.655, 0.0409, 0.7458], ["O", 0.3334, 0.1318, 0.964], ["O", 0.8107, 0.0025, 0.6874], ["Mg", 0.1584, 0.5116, 0.6593], ["O", 0.7095, 0.3552, 0.9589], ["Zr", 0.4806, 0.5931, 0.7719], ["O", 0.3865, 0.6721, 0.9616], ["O", 0.2997, 0.5624, 0.692], ["O", 0.5219, 0.9159, 0.6972], ["Zr", 0.3478, 0.2949, 0.9398], ["Zr", 0.6655, 0.8831, 0.7203], ["O", 0.6665, 0.7045, 0.6952], ["Zr", 0.5978, 0.2022, 0.8249], ["Zr", 0.158, 0.4261, 0.7244], ["Zr", 0.3199, 0.9705, 0.935], ["O", 0.1809, 0.0906, 0.8047], ["O", 0.349, 0.1565, 0.64], ["Zr", 0.8737, 0.3705, 0.9381], ["O", 0.9162, 0.1219, 0.7978], ["Mg", 0.9969, 0.0386, 0.8252], ["O", 0.4911, 0.7235, 0.7372], ["O", 0.1954, 0.8122, 0.7967], ["Zr", 0.9483, 0.3273, 0.8044], ["Zr", 0.738, 0.8332, 0.8791], ["O", 0.3426, 0.45, 0.851], ["Zr", 0.5102, 0.8112, 0.9354], ["Zr", 0.6445, 0.5016, 0.7159], ["Zr", 0.1527, 0.3464, 0.8771], ["Zr", 0.1932, 0.7161, 0.8837], ["Zr", 0.1499, 0.8945, 0.7182], ["O", 0.373, 0.839, 0.91], ["O", 0.1434, 0.8466, 0.9078], ["O", 0.7116, 0.982, 0.905], ["O", 0.3392, 0.6464, 0.64], ["O", 0.8189, 0.672, 0.9628], ["O", 0.1636, 0.8558, 0.6367], ["O", 0.508, 0.4566, 0.9595], ["O", 0.0248, 0.5072, 0.9608], ["O", 0.3334, 0.4224, 0.7408], ["O", 0.6726, 0.35, 0.6405], ["Mg", 0.495, 0.3346, 0.6537], ["O", 0.8093, 0.9203, 0.7529], ["O", 0.9629, 0.3019, 0.8475], ["O", 0.1759, 0.6181, 0.7345], ["O", 0.0125, 0.7825, 0.7512], ["O", 0.4786, 0.9686, 0.959], ["O", 0.6127, 0.1238, 0.8635], ["O", 0.0008, 0.3608, 0.6907], ["O", 0.975, 0.2066, 0.9043], ["O", 0.6428, 0.8133, 0.6442], ["O", 0.9757, 0.0184, 0.642], ["O", 0.4261, 0.4291, 0.7963], ["Zr", 0.3224, 0.2508, 0.7198], ["O", 0.8555, 0.1915, 0.9588], ["Zr", 0.8208, 0.3666, 0.6686], ["Zr", 0.4578, 0.7799, 0.8262], ["O", 0.45, 0.1569, 0.794], ["O", 0.8296, 0.999, 0.8531], ["O", 0.5496, 0.7297, 0.8556], ["O", 0.1505, 0.8419, 0.962], ["O", 0.8797, 0.5818, 0.9176], ["Zr", 0.9998, 0.183, 0.6687], ["Mg", 0.5286, 0.2274, 0.8858], ["Mg", 0.3453, 0.7548, 0.7136], ["O", 0.6737, 0.6048, 0.755], ["O", 0.7408, 0.392, 0.8398], ["O", 0.1484, 0.2414, 0.7022], ["O", 0.4569, 0.2487, 0.8481], ["O", 0.9984, 0.5377, 0.8026], ["O", 0.5349, 0.294, 0.7317], ["Zr", 0.8521, 0.7818, 0.7706], ["O", 0.8319, 0.6985, 0.6396], ["O", 0.0035, 0.6591, 0.8613], ["Zr", 0.325, 0.9715, 0.6589], ["O", 0.1391, 0.1979, 0.8494], ["Zr", 0.2712, 0.0079, 0.7807], ["Zr", 0.8452, 0.8359, 0.6664], ["Zr", 0.5301, 0.1019, 0.7223], ["O", 0.8009, 0.3289, 0.8962], ["O", 0.6648, 0.1884, 0.6895], ["O", 0.0806, 0.4021, 0.7677], ["O", 0.4954, 0.9899, 0.6392]]}, "structure_after_r2scan": {"lattice_angstrom": [[9.567, 5.524, 0.0], [-9.567, 5.524, 0.0], [0.0, 0.0, 46.661]], "sites_fractional": [["Ga", 0.9961, 0.5025, 0.6019], ["Ga", 0.1622, 0.8348, 0.5989], ["Ga", 0.9964, 0.0026, 0.6024], ["Ga", 0.1629, 0.3344, 0.6021], ["Ga", 0.3324, 0.6674, 0.6008], ["Ga", 0.3311, 0.1644, 0.6008], ["Ga", 0.4965, 0.5017, 0.5981], ["Ga", 0.6602, 0.8305, 0.6032], ["Ga", 0.4987, 0.0007, 0.5999], ["Ga", 0.6667, 0.3376, 0.6009], ["Ga", 0.8311, 0.6705, 0.6016], ["Ga", 0.8322, 0.1721, 0.6032], ["N", 0.1644, 0.6667, 0.5878], ["N", 0.3332, 0.0009, 0.5862], ["N", 0.1643, 0.1677, 0.5886], ["N", 0.3273, 0.4983, 0.5868], ["N", 0.4987, 0.8334, 0.5875], ["N", 0.4982, 0.3336, 0.5873], ["N", 0.6643, 0.6694, 0.5871], ["N", 0.8272, 0.0013, 0.5893], ["N", 0.6666, 0.17, 0.5881], ["N", 0.8323, 0.5048, 0.5876], ["N", 0.9958, 0.8379, 0.5871], ["N", 0.9968, 0.335, 0.588], ["Ga", 0.1663, 0.6661, 0.5458], ["Ga", 0.3337, 0.0004, 0.5451], ["Ga", 0.1661, 0.1668, 0.5462], ["Ga", 0.3317, 0.4993, 0.5453], ["Ga", 0.5003, 0.8331, 0.5457], ["Ga", 0.4999, 0.3329, 0.5455], ["Ga", 0.6672, 0.668, 0.5456], ["Ga", 0.832, 0.0001, 0.5467], ["Ga", 0.6674, 0.1673, 0.546], ["Ga", 0.8336, 0.5011, 0.5458], ["Ga", 0.999, 0.8342, 0.5456], ["Ga", 0.9994, 0.3334, 0.5462], ["N", 0.0, 0.5, 0.5319], ["N", 0.1667, 0.8333, 0.5319], ["N", 0.0, 0.0, 0.5319], ["N", 0.1667, 0.3333, 0.5319], ["N", 0.3333, 0.6667, 0.5319], ["N", 0.3333, 0.1667, 0.5319], ["N", 0.5, 0.5, 0.5319], ["N", 0.6667, 0.8333, 0.5319], ["N", 0.5, 0.0, 0.5319], ["N", 0.6667, 0.3333, 0.5319], ["N", 0.8333, 0.6667, 0.5319], ["N", 0.8333, 0.1667, 0.5319], ["Ga", 0.0, 0.5, 0.49], ["Ga", 0.1667, 0.8333, 0.49], ["Ga", 0.0, 0.0, 0.49], ["Ga", 0.1667, 0.3333, 0.49], ["Ga", 0.3333, 0.6667, 0.49], ["Ga", 0.3333, 0.1667, 0.49], ["Ga", 0.5, 0.5, 0.49], ["Ga", 0.6667, 0.8333, 0.49], ["Ga", 0.5, 0.0, 0.49], ["Ga", 0.6667, 0.3333, 0.49], ["Ga", 0.8333, 0.6667, 0.49], ["Ga", 0.8333, 0.1667, 0.49], ["N", 0.1667, 0.6667, 0.4763], ["N", 0.3333, 1.0, 0.4763], ["N", 0.1667, 0.1667, 0.4763], ["N", 0.3333, 0.5, 0.4763], ["N", 0.5, 0.8333, 0.4763], ["N", 0.5, 0.3333, 0.4763], ["N", 0.6667, 0.6667, 0.4763], ["N", 0.8333, 1.0, 0.4763], ["N", 0.6667, 0.1667, 0.4763], ["N", 0.8333, 0.5, 0.4763], ["N", 0.0, 0.8333, 0.4763], ["N", 1.0, 0.3333, 0.4763], ["Ga", 0.1667, 0.6667, 0.4343], ["Ga", 0.3333, 1.0, 0.4343], ["Ga", 0.1667, 0.1667, 0.4343], ["Ga", 0.3333, 0.5, 0.4343], ["Ga", 0.5, 0.8333, 0.4343], ["Ga", 0.5, 0.3333, 0.4343], ["Ga", 0.6667, 0.6667, 0.4343], ["Ga", 0.8333, 1.0, 0.4343], ["Ga", 0.6667, 0.1667, 0.4343], ["Ga", 0.8333, 0.5, 0.4343], ["Ga", 0.0, 0.8333, 0.4343], ["Ga", 1.0, 0.3333, 0.4343], ["N", 0.0, 0.5, 0.4206], ["N", 0.1667, 0.8333, 0.4206], ["N", 0.0, 0.0, 0.4206], ["N", 0.1667, 0.3333, 0.4206], ["N", 0.3333, 0.6667, 0.4206], ["N", 0.3333, 0.1667, 0.4206], ["N", 0.5, 0.5, 0.4206], ["N", 0.6667, 0.8333, 0.4206], ["N", 0.5, 0.0, 0.4206], ["N", 0.6667, 0.3333, 0.4206], ["N", 0.8333, 0.6667, 0.4206], ["N", 0.8333, 0.1667, 0.4206], ["Ga", 0.0, 0.5, 0.3787], ["Ga", 0.1667, 0.8333, 0.3787], ["Ga", 0.0, 0.0, 0.3787], ["Ga", 0.1667, 0.3333, 0.3787], ["Ga", 0.3333, 0.6667, 0.3787], ["Ga", 0.3333, 0.1667, 0.3787], ["Ga", 0.5, 0.5, 0.3787], ["Ga", 0.6667, 0.8333, 0.3787], ["Ga", 0.5, 0.0, 0.3787], ["Ga", 0.6667, 0.3333, 0.3787], ["Ga", 0.8333, 0.6667, 0.3787], ["Ga", 0.8333, 0.1667, 0.3787], ["N", 0.1667, 0.6667, 0.3649], ["N", 0.3333, 1.0, 0.3649], ["N", 0.1667, 0.1667, 0.3649], ["N", 0.3333, 0.5, 0.3649], ["N", 0.5, 0.8333, 0.3649], ["N", 0.5, 0.3333, 0.3649], ["N", 0.6667, 0.6667, 0.3649], ["N", 0.8333, 1.0, 0.3649], ["N", 0.6667, 0.1667, 0.3649], ["N", 0.8333, 0.5, 0.3649], ["N", 0.0, 0.8333, 0.3649], ["N", 1.0, 0.3333, 0.3649], ["H", 0.3333, 1.0, 0.3431], ["H", 0.1667, 0.1667, 0.3431], ["H", 0.3333, 0.5, 0.3431], ["H", 0.5, 0.8333, 0.3431], ["H", 0.6667, 0.6667, 0.3431], ["H", 0.6667, 0.1667, 0.3431], ["H", 0.8333, 0.5, 0.3431], ["H", 0.0, 0.8333, 0.3431], ["H", 1.0, 0.3333, 0.3431], ["Ga", 0.0077, 0.5029, 0.0], ["Ga", 0.1663, 0.8319, 0.0014], ["Ga", 0.0042, 0.9977, 0.9999], ["Ga", 0.1706, 0.3278, 0.9987], ["Ga", 0.3397, 0.6646, 0.9997], ["Ga", 0.3345, 0.1598, 0.0029], ["Ga", 0.501, 0.4957, 0.9991], ["Ga", 0.672, 0.8381, 0.9992], ["Ga", 0.4997, 0.9954, 0.9989], ["Ga", 0.6723, 0.334, 0.999], ["Ga", 0.8322, 0.6657, 0.0018], ["Ga", 0.8376, 0.1693, 0.0001], ["N", 0.1737, 0.6679, 0.0134], ["N", 0.3358, 0.994, 0.0149], ["N", 0.1677, 0.162, 0.0146], ["N", 0.3351, 0.4954, 0.0132], ["N", 0.505, 0.834, 0.0138], ["N", 0.5049, 0.331, 0.0137], ["N", 0.6636, 0.6667, 0.0132], ["N", 0.8389, 0.003, 0.0134], ["N", 0.6676, 0.1647, 0.0124], ["N", 0.8377, 0.4999, 0.0139], ["N", 0.9997, 0.8315, 0.0147], ["N", 0.006, 0.3337, 0.0132], ["Ga", 0.1679, 0.6669, 0.0554], ["Ga", 0.334, 0.9989, 0.0561], ["Ga", 0.1661, 0.1662, 0.0558], ["Ga", 0.3334, 0.499, 0.0551], ["Ga", 0.5007, 0.8337, 0.0553], ["Ga", 0.5013, 0.3337, 0.0555], ["Ga", 0.6654, 0.6668, 0.0553], ["Ga", 0.8341, 0.0004, 0.0553], ["Ga", 0.6662, 0.1662, 0.0549], ["Ga", 0.8339, 0.4997, 0.0555], ["Ga", 0.0001, 0.8336, 0.0561], ["Ga", 0.0014, 0.3335, 0.0552], ["N", 0.0, 0.5, 0.0694], ["N", 0.1667, 0.8333, 0.0694], ["N", 0.0, 0.0, 0.0694], ["N", 0.1667, 0.3333, 0.0694], ["N", 0.3333, 0.6667, 0.0694], ["N", 0.3333, 0.1667, 0.0694], ["N", 0.5, 0.5, 0.0694], ["N", 0.6667, 0.8333, 0.0694], ["N", 0.5, 0.0, 0.0694], ["N", 0.6667, 0.3333, 0.0694], ["N", 0.8333, 0.6667, 0.0694], ["N", 0.8333, 0.1667, 0.0694], ["Ga", 0.0, 0.5, 0.1113], ["Ga", 0.1667, 0.8333, 0.1113], ["Ga", 0.0, 0.0, 0.1113], ["Ga", 0.1667, 0.3333, 0.1113], ["Ga", 0.3333, 0.6667, 0.1113], ["Ga", 0.3333, 0.1667, 0.1113], ["Ga", 0.5, 0.5, 0.1113], ["Ga", 0.6667, 0.8333, 0.1113], ["Ga", 0.5, 0.0, 0.1113], ["Ga", 0.6667, 0.3333, 0.1113], ["Ga", 0.8333, 0.6667, 0.1113], ["Ga", 0.8333, 0.1667, 0.1113], ["N", 0.1667, 0.6667, 0.125], ["N", 0.3333, 1.0, 0.125], ["N", 0.1667, 0.1667, 0.125], ["N", 0.3333, 0.5, 0.125], ["N", 0.5, 0.8333, 0.125], ["N", 0.5, 0.3333, 0.125], ["N", 0.6667, 0.6667, 0.125], ["N", 0.8333, 1.0, 0.125], ["N", 0.6667, 0.1667, 0.125], ["N", 0.8333, 0.5, 0.125], ["N", 0.0, 0.8333, 0.125], ["N", 1.0, 0.3333, 0.125], ["Ga", 0.1667, 0.6667, 0.167], ["Ga", 0.3333, 1.0, 0.167], ["Ga", 0.1667, 0.1667, 0.167], ["Ga", 0.3333, 0.5, 0.167], ["Ga", 0.5, 0.8333, 0.167], ["Ga", 0.5, 0.3333, 0.167], ["Ga", 0.6667, 0.6667, 0.167], ["Ga", 0.8333, 1.0, 0.167], ["Ga", 0.6667, 0.1667, 0.167], ["Ga", 0.8333, 0.5, 0.167], ["Ga", 0.0, 0.8333, 0.167], ["Ga", 1.0, 0.3333, 0.167], ["N", 0.0, 0.5, 0.1807], ["N", 0.1667, 0.8333, 0.1807], ["N", 0.0, 0.0, 0.1807], ["N", 0.1667, 0.3333, 0.1807], ["N", 0.3333, 0.6667, 0.1807], ["N", 0.3333, 0.1667, 0.1807], ["N", 0.5, 0.5, 0.1807], ["N", 0.6667, 0.8333, 0.1807], ["N", 0.5, 0.0, 0.1807], ["N", 0.6667, 0.3333, 0.1807], ["N", 0.8333, 0.6667, 0.1807], ["N", 0.8333, 0.1667, 0.1807], ["Ga", 0.0, 0.5, 0.2226], ["Ga", 0.1667, 0.8333, 0.2226], ["Ga", 0.0, 0.0, 0.2226], ["Ga", 0.1667, 0.3333, 0.2226], ["Ga", 0.3333, 0.6667, 0.2226], ["Ga", 0.3333, 0.1667, 0.2226], ["Ga", 0.5, 0.5, 0.2226], ["Ga", 0.6667, 0.8333, 0.2226], ["Ga", 0.5, 0.0, 0.2226], ["Ga", 0.6667, 0.3333, 0.2226], ["Ga", 0.8333, 0.6667, 0.2226], ["Ga", 0.8333, 0.1667, 0.2226], ["N", 0.1667, 0.6667, 0.2364], ["N", 0.3333, 1.0, 0.2364], ["N", 0.1667, 0.1667, 0.2364], ["N", 0.3333, 0.5, 0.2364], ["N", 0.5, 0.8333, 0.2364], ["N", 0.5, 0.3333, 0.2364], ["N", 0.6667, 0.6667, 0.2364], ["N", 0.8333, 1.0, 0.2364], ["N", 0.6667, 0.1667, 0.2364], ["N", 0.8333, 0.5, 0.2364], ["N", 0.0, 0.8333, 0.2364], ["N", 1.0, 0.3333, 0.2364], ["H", 0.3333, 1.0, 0.2582], ["H", 0.1667, 0.1667, 0.2582], ["H", 0.3333, 0.5, 0.2582], ["H", 0.5, 0.8333, 0.2582], ["H", 0.6667, 0.6667, 0.2582], ["H", 0.6667, 0.1667, 0.2582], ["H", 0.8333, 0.5, 0.2582], ["H", 0.0, 0.8333, 0.2582], ["H", 1.0, 0.3333, 0.2582], ["O", 0.2301, 0.8244, 0.6917], ["O", 0.296, 0.7738, 0.8487], ["O", 0.7174, 0.643, 0.8681], ["O", 0.3455, 0.1001, 0.6971], ["O", 0.6915, 0.8882, 0.9598], ["O", 0.3485, 0.9526, 0.7441], ["Mg", 0.6559, 0.0328, 0.6647], ["O", 0.9866, 0.9787, 0.9597], ["O", 0.5923, 0.4267, 0.9005], ["O", 0.1938, 0.2982, 0.9607], ["Mg", 0.019, 0.7212, 0.8222], ["O", 0.3731, 0.1445, 0.9123], ["Zr", 0.8063, 0.5186, 0.8757], ["O", 0.2088, 0.089, 0.7447], ["O", 0.8818, 0.8796, 0.91], ["Zr", 0.7126, 0.0144, 0.7853], ["Zr", 0.4769, 0.6237, 0.6653], ["O", 0.8297, 0.1891, 0.6442], ["Mg", 0.6858, 0.5059, 0.9399], ["Zr", 0.3177, 0.277, 0.8254], ["Zr", 0.9726, 0.7909, 0.9355], ["O", 0.0003, 0.8967, 0.694], ["O", 0.5581, 0.688, 0.9087], ["O", 0.7922, 0.5008, 0.697], ["O", 0.6129, 0.7884, 0.794], ["O", 0.9867, 0.4963, 0.6416], ["O", 0.1372, 0.3312, 0.6419], ["O", 0.4736, 0.4259, 0.6904], ["O", 0.9184, 0.8244, 0.8099], ["Zr", 0.1596, 0.6366, 0.7771], ["O", 0.3137, 0.3842, 0.9037], ["O", 0.1416, 0.5218, 0.8897], ["O", 0.4886, 0.4969, 0.6377], ["O", 0.555, 0.9848, 0.8132], ["O", 0.3326, 0.6456, 0.7935], ["O", 0.7439, 0.2289, 0.7947], ["Zr", 0.8686, 0.0357, 0.9362], ["Zr", 0.7994, 0.1584, 0.8752], ["Zr", 0.4956, 0.5284, 0.8803], ["O", 0.6522, 0.0493, 0.746], ["O", 0.3298, 0.1326, 0.9642], ["O", 0.8077, 0.0076, 0.6874], ["Mg", 0.1577, 0.5146, 0.6595], ["O", 0.7106, 0.3537, 0.9591], ["Zr", 0.4762, 0.5981, 0.7723], ["O", 0.3834, 0.6716, 0.9617], ["O", 0.2988, 0.5677, 0.6923], ["O", 0.52, 0.9256, 0.6978], ["Zr", 0.3455, 0.2962, 0.9399], ["Zr", 0.6629, 0.8897, 0.7205], ["O", 0.6649, 0.7107, 0.6955], ["Zr", 0.5918, 0.2064, 0.8255], ["Zr", 0.1542, 0.432, 0.7247], ["Zr", 0.3165, 0.9718, 0.9352], ["O", 0.1712, 0.0925, 0.8048], ["O", 0.3502, 0.1604, 0.6401], ["Zr", 0.8739, 0.3674, 0.9379], ["O", 0.9091, 0.1267, 0.7986], ["Mg", 0.9902, 0.0434, 0.8259], ["O", 0.4894, 0.7308, 0.7373], ["O", 0.1913, 0.8172, 0.7969], ["Zr", 0.9424, 0.3323, 0.805], ["Zr", 0.7307, 0.8318, 0.8791], ["O", 0.3337, 0.451, 0.8512], ["Zr", 0.5054, 0.81, 0.9353], ["Zr", 0.6436, 0.508, 0.7165], ["Zr", 0.1479, 0.3481, 0.8774], ["Zr", 0.1864, 0.7164, 0.8842], ["Zr", 0.1482, 0.905, 0.7182], ["O", 0.3663, 0.8368, 0.9106], ["O", 0.1399, 0.8506, 0.9079], ["O", 0.7048, 0.9819, 0.9052], ["O", 0.3382, 0.6472, 0.6399], ["O", 0.8169, 0.6714, 0.963], ["O", 0.1662, 0.8575, 0.6371], ["O", 0.5063, 0.4554, 0.96], ["O", 0.0216, 0.5058, 0.9609], ["O", 0.3303, 0.4294, 0.7413], ["O", 0.6722, 0.3544, 0.6407], ["Mg", 0.4953, 0.3378, 0.6546], ["O", 0.8034, 0.9264, 0.7534], ["O", 0.9579, 0.303, 0.8478], ["O", 0.1757, 0.6244, 0.7349], ["O", 0.0136, 0.7967, 0.7517], ["O", 0.4754, 0.9686, 0.9591], ["O", 0.6061, 0.1248, 0.8636], ["O", 0.9991, 0.3667, 0.6907], ["O", 0.9665, 0.2087, 0.9049], ["O", 0.6414, 0.8124, 0.644], ["O", 0.9739, 0.0217, 0.6422], ["O", 0.4207, 0.4361, 0.797], ["Zr", 0.3207, 0.2589, 0.7201], ["O", 0.8532, 0.1898, 0.9594], ["Zr", 0.8218, 0.3752, 0.6689], ["Zr", 0.4527, 0.7843, 0.8264], ["O", 0.4383, 0.1649, 0.7961], ["O", 0.8217, 0.9994, 0.8534], ["O", 0.5427, 0.7305, 0.8558], ["O", 0.1468, 0.8418, 0.9621], ["O", 0.8793, 0.5838, 0.9177], ["Zr", 0.9981, 0.1866, 0.669], ["Mg", 0.5281, 0.2316, 0.8867], ["Mg", 0.3432, 0.7589, 0.7135], ["O", 0.6716, 0.6104, 0.7557], ["O", 0.7383, 0.3935, 0.8405], ["O", 0.1466, 0.2476, 0.7023], ["O", 0.4557, 0.2604, 0.8494], ["O", 0.9944, 0.543, 0.8031], ["O", 0.5333, 0.3011, 0.7321], ["Zr", 0.8489, 0.7889, 0.771], ["O", 0.8323, 0.702, 0.6399], ["O", 0.9986, 0.6626, 0.8617], ["Zr", 0.3255, 0.9768, 0.6593], ["O", 0.1351, 0.1972, 0.8504], ["Zr", 0.2644, 0.0126, 0.7809], ["Zr", 0.8416, 0.839, 0.6664], ["Zr", 0.5286, 0.109, 0.7227], ["O", 0.7914, 0.3276, 0.8965], ["O", 0.6658, 0.1978, 0.6898], ["O", 0.0746, 0.4075, 0.7678], ["O", 0.4952, 0.9939, 0.6396]]}, "definitions": "The barrier for holes is the channel's valence edge less the insulator's, and that for electrons is the insulator's conduction edge less the channel's. By our own rule, the glass's valence edge passes over one filled level for every 20 anions, which in oxides usually puts it 0.2 to 0.7 eV under the highest, and with nitrogen can put it further. Its conduction edge passes over up to as many empty levels that are spread over fewer than ten atoms.", "run_times": ["r²SCAN and HSE06 on the channel's crystal (4 atoms): 11 s on 16 vCPUs (Intel Xeon).", "melt, quench and vibrations of the glass with PET-MAD, 6 runs (98 atoms): 1,348 to 2,539 s each on 4 vCPUs (AMD EPYC).", "r²SCAN relaxation of the glass in the DFT code, 6 runs (98 atoms): 128 to 372 s each on 16 vCPUs (AMD EPYC, Intel Xeon).", "levels of the glass in the DFT code, once with HSE06 and twice with dielectric-dependent PBE0, 6 runs (98 atoms): 221 to 658 s each on 16 vCPUs (AMD EPYC, Intel Xeon).", "melt and quench of the insulator on the channel with PET-MAD, 10 runs (289 atoms): 617 to 16,300 s each on 16 vCPUs (AMD EPYC, Intel Xeon).", "r²SCAN relaxation of the stack in the DFT code, 10 runs (379 atoms): 373 to 605 s each on 16 vCPUs (AMD EPYC, Intel Xeon)."]}